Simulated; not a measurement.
{"formula": "V6O13", "space_group": "Fmmm", "property": "lattice thermal conductivity", "of": {"temperature_K": 300}, "method": {"name": "harmonic phonons by finite displacements in r²SCAN+U", "program": "Our DFT code for the forces and phonopy 4.13 for the interpolation, with our own scripts for the force constants and sums", "known_error": "In our tests of r²SCAN, 11 of 136 crystals with a measured structure had an imaginary mode, and in 7 crystals whose lowest mode was at 20i to 73i cm⁻¹, VASP's lay within 9 cm⁻¹ of it."}, "notes": ["The electrons are smeared by 0.15 eV, which weakens any anomaly that comes from the Fermi surface.", "r²SCAN can invent an imaginary mode in a magnetic metal: in our test it gave a stable ferromagnet (hcp Co) a large one, in two programs.", "The k-points can move a metal's low modes far: in our tests a denser mesh raised one by half in one metal, and made a large imaginary one real in another.", "The spectrum is that of this magnetic state, and weak moments that the real metal lacks could hide an instability.", "Wavevectors q are in the reciprocal axes of the conventional cell.", "The remaining notes are on the crystal's structure and ground state.", "A real form can lie above another if it is made at high pressure or temperature. DFT can also misrank two forms, as r²SCAN puts rutile above anatase, and hcp Co above bcc.", "r²SCAN+U can choose the wrong magnetic order, or give one to a crystal that really has none.", "A U can give moments to a compound with one d electron that really has none, as it does the metal SrVO₃, and VO₂, whose ions really pair."], "caution": "Some of these results are doubtful; see the notes after them.", "structure": {"cell": {"a": 3.68, "b": 11.823, "c": 19.859}, "sites": [["V", "8h", 0, 0.1484, 0], ["V", "16m", 0, 0.1472, 0.1819], ["O", "4a", 0, 0, 0], ["O", "8h", 0, 0.3209, 0], ["O", "8i", 0, 0, 0.1972], ["O", "16m", 0, 0.1517, 0.0993], ["O", "16m", 0, 0.1769, 0.2983]], "relaxed_in": "r²SCAN+U (U = 1 eV on V)", "starting_structure": "a calculated one from the Materials Project"}, "values": {"conductivity_W_per_m_K": null}, "ground_state": {"method": "r²SCAN+U", "program": "our DFT code", "energy_above_hull_meV_per_atom": 14, "magnetic_order": "antiferromagnetic", "kind_of_order_is_decided_in_this_method": false}, "notes_on_the_results": {"notes": ["No conductivity was calculated, since the Boltzmann equation needs every phonon to be real.", "The imaginary modes weren't calculated again with more k-points, although too few can make one where the bands are steep.", "There are imaginary modes at 5 of the 5 wavevectors that were calculated. The lowest calculated mode is 592i cm⁻¹ at q = (1/2, 1/2, 1/2). It has 85% of its kinetic energy on O and 15% on V. O moves furthest. So the crystal, as calculated, would distort at 0 K.", "The remaining notes are on the crystal's structure and ground state.", "The crystal lies 14 meV per atom above another structure of this formula, a measured one (COD 1542187) in space group C2/m.", "The magnetic order is undecided, since the lowest states are too close to rank with confidence.", "The crystal comes out as a metal with its U, which suits insulators: a U favours moments, and an order of charges or orbitals that would open a gap can be missed."]}, "run_times": {"this_property": ["Our DFT code, r²SCAN+U single point, 82 runs (spin-polarised): from 40 s (38 atoms, 108 k-points) to 12 min (76 atoms, 54 k-points) on 16 vCPUs, summing to 5.5 h.", "phonopy, phonon spectrum and thermal properties from given force constants (19 atoms): 3 s on 4 vCPUs (Intel Xeon).", "phonopy, phonon density of states from given force constants (19 atoms): 2 s on 4 vCPUs (AMD EPYC).", "Together these used 88 vCPU-hours."]}}